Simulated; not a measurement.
{"formula": "CuTaF6", "space_group": "R-3", "property": "band gap", "method": {"name": "HSE06, without phonons or spin–orbit coupling, but for the values that name the coupling", "program": "dft", "known_error": "In our tests on nine compounds of Cu with an early transition metal, HSE06 was usually too wide, by 0.3 eV on average, and in two such oxides of Ag it was within 0.25."}, "notes": ["The change that spin–orbit coupling makes to the gap is from HSE06 made self-consistent with it.", "Coordinates of k are in the reciprocal axes of the conventional cell."], "structure": {"cell": {"a": 5.181, "c": 14.445}, "sites": [["Cu", "3a", 0, 0, 0], ["Ta", "3b", 0, 0, 0.5], ["F", "18f", 0.0219, 0.3772, 0.2438]], "relaxed_in": "r²SCAN", "starting_structure": "a calculated one from the Alexandria database"}, "values": {"band_gap_eV": 2.79, "gap_type": "indirect", "valence_top_at": "zone-boundary point k = (0.5, 0, 0.5)", "conduction_bottom_at": "zone-boundary point k = (0, 0.5, 1)", "least_direct_gap_eV": 2.85, "least_direct_gap_at": "zone-boundary point k = (0.5, 0, 0.5)", "band_gap_with_spin_orbit_eV": 2.69, "gap_type_with_spin_orbit": "indirect, but nearly direct", "least_direct_gap_with_spin_orbit_eV": 2.71}, "ground_state": {"method": "r²SCAN", "program": "dft", "energy_above_hull_meV_per_atom": 55, "band_gap_eV": 1.33, "band_gap_with_spin_orbit_eV": 1.24, "magnetic_order": "none"}, "run_times": {"this_property": ["HSE06 single point with band energies, 2 runs (8 atoms): 10 s (50 k-points, bands at 2 k-points) and 23 s (196 k-points, bands at 4 k-points) on 16 vCPUs (AMD EPYC).", "HSE06+SOC single point with band energies (8 atoms, 50 k-points, bands at 2 k-points): 46 s on 16 vCPUs (AMD EPYC).", "Together these used 21 vCPU-minutes."]}}